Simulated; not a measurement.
{"formula": "Ca2Pt7GaAs3", "space_group": "I-4m2", "property": "plasma frequency and Fermi velocity", "method": {"name": "r²SCAN", "program": "The DFT code and BoltzTraP2 26.3.1", "known_error": "In our tests on 28 metals, its plasma frequencies missed the measured ones by 13% in the median and were mostly too high, most of all in the magnets Fe and FeSn, at 1.7 and 2.6 times the measured."}, "notes": ["BoltzTraP2 interpolated the bands from 106 irreducible k-points. The sums over the Fermi surface are at 300 K, without spin–orbit coupling. The plasma frequency is Drude's, unscreened. All electrons are taken to have one mean free path λ, which isn't calculated. Correlations that make electrons heavier are left out."], "values": {"plasma_frequency_eV": 2.14, "rms_fermi_velocity_1e5_m_per_s": 3.06, "resistivity_times_mean_free_path_1e-16_ohm_m2": 36.8, "lowest_plasma_frequency_eV": 1.13, "highest_plasma_frequency_eV": 2.5, "resistivity_times_mean_free_path_along_best_axis_1e-16_ohm_m2": 26.9, "resistivity_times_mean_free_path_along_worst_axis_1e-16_ohm_m2": 141}, "structure": {"cell": {"a": 4.066, "c": 28.286}, "sites": [["Ca", "4e", 0, 0, 0.3356], ["Pt", "2a", 0, 0, 0], ["Pt", "4e", 0, 0, 0.2031], ["Pt", "4f", 0, 0.5, 0.0665], ["Pt", "4f", 0, 0.5, 0.5692], ["Ga", "2b", 0, 0, 0.5], ["As", "2c", 0, 0.5, 0.25], ["As", "4e", 0, 0, 0.1192]], "relaxed_in": "r²SCAN", "starting_structure": "a calculated one, made by putting other elements into a structure from the Materials Project or the Crystallography Open Database and relaxing it with the learned potential PET-OMat"}, "ground_state": {"method": "r²SCAN", "program": "dft", "energy_above_hull_meV_per_atom": 31, "magnetic_order": "none"}, "notes_on_the_results": {"notes": ["The plasma frequency is 2.50 eV in the ab plane and 1.13 along c, with a root mean square of 2.14. On their own k-mesh, these sums have 0.34 states per eV and atom at the Fermi level.", "The resistivity times λ is 26.9 × 10⁻¹⁶ Ω m² in the ab plane and 141 along c, with a harmonic mean of 36.8."]}, "run_times": {"this_property": ["r²SCAN single point with band energies (13 atoms, 200 k-points, bands at 45 k-points): 33 s on 4 vCPUs (AMD EPYC).", "r²SCAN single point with band energies, 2 runs (13 atoms, 200 k-points): 24 s (bands at 106 k-points) and 49 s (bands at 320 k-points) on 16 vCPUs (AMD EPYC).", "BoltzTraP2, band interpolation and Boltzmann transport, 2 runs (13 atoms, 9 bands): 5 s (45 irreducible k-points) and 5 s (106 irreducible k-points) on 4 vCPUs (AMD EPYC).", "Together these used 22 vCPU-minutes."]}}